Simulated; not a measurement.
{"formula": "Ir2SnGe", "space_group": "Pmmn", "property": "Bader charges", "method": {"name": "r²SCAN, with Bader's analysis of the density", "program": "our DFT code", "known_error": "In our tests on over 100 crystals, our DFT code's and VASP's mean charges of an element differed by 0.01 e in the median, and by about 0.3 e at most, in perchlorates, where our DFT code's match a calculation with all the electrons."}, "notes": ["A Bader charge is not an oxidation state: in a salt it's usually smaller, and in an alloy it also counts how the atoms share the space.", "Our own script averages the atoms' charges, and gives any maximum of the density on a bond between two like atoms of a non-metal or metalloid to those atoms.", "Electrons between the atoms, as in an electride, count as an atom's unless the density has a maximum there.", "The values leave out spin–orbit coupling."], "values": {"mean_charges_e": {"Ir": -0.77, "Sn": 0.92, "Ge": 0.63}, "mean_basin_volumes_Å3": {"Ir": 20.1, "Sn": 17.3, "Ge": 12.6}}, "structure": {"origin_choice": 2, "cell": {"a": 3.84, "b": 5.647, "c": 6.466}, "sites": [["Ir", "4e", 0.25, 0.5012, 0.2112], ["Sn", "2a", 0.25, 0.25, 0.5758], ["Ge", "2b", 0.25, 0.75, 0.8939]], "relaxed_in": "r²SCAN", "starting_structure": "a calculated one from the Open Quantum Materials Database"}, "ground_state": {"method": "r²SCAN", "program": "our DFT code", "energy_above_hull_meV_per_atom": 8, "magnetic_order": "none"}, "notes_on_the_results": {"notes": ["The remaining notes are on the crystal's structure and ground state.", "The crystal's relaxation began in space group P2_1/m with 8 atoms in the primitive cell, and ended within 0.03 Å of the higher symmetry of space group Pmmn.", "The crystal lies 8 meV per atom above another structure of this formula, one built by analogy with a form of Rh₂SnGe, in space group P2_1/c."]}, "run_times": {"this_property": ["Our DFT code, r²SCAN single point with Bader charges (8 atoms, 648 k-points): 16 s on 16 vCPUs (AMD EPYC)."]}}